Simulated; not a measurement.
{"formula": "Ag3InHfTe4", "space_group": "P-43m", "property": "band gap under pressure", "method": {"name": "r²SCAN+rVV10, from cells of slightly less and more volume with the shape and atoms relaxed, at 0 K", "program": "dft", "known_error": "In our tests of r²SCAN on nine mostly stiff crystals without moments, the gap's dE/d ln V was on average 1.0 eV from the measured one and its dE/dP 7 meV per GPa, though a soft crystal's error per GPa can be many times that."}, "notes": ["The slopes leave out spin–orbit coupling, which can change them.", "The remaining notes are on the crystal's structure and ground state.", "r²SCAN+rVV10 puts Cu's and Ag's filled d levels too high, so such a compound's gap is typically 0.6 to 1.1 eV too narrow, and can close."], "caution": "Some of these results are doubtful; see the notes after them.", "values": {"gap_slope_with_pressure_meV_per_GPa": -166, "gap_slope_with_log_volume_eV": 5.28, "least_direct_gap_slope_with_log_volume_eV": 5.25, "hydrostatic_bulk_modulus_GPa": 31.8}, "structure": {"cell": {"a": 6.733}, "sites": [["Ag", "3c", 0, 0.5, 0.5], ["In", "1a", 0, 0, 0], ["Hf", "1b", 0.5, 0.5, 0.5], ["Te", "4e", 0.2669, 0.2669, 0.2669]], "relaxed_in": "r²SCAN+rVV10", "starting_structure": "a calculated one from the Open Quantum Materials Database"}, "ground_state": {"method": "r²SCAN+rVV10", "program": "dft", "energy_above_hull_meV_per_atom": 187, "band_gap_eV": 1.66, "band_gap_with_spin_orbit_eV": 1.63, "magnetic_order": "none"}, "notes_on_the_results": {"notes": ["With 2% less and more volume (steps of 0.02 in ln V), and the shape and atoms relaxed, the pressure changes by +0.67 and −0.60 GPa, which is a bulk modulus of 31.8 GPa.", "The r²SCAN+rVV10 gap changes by −106 meV when squeezed and by +105 meV when stretched, so dE/d ln V is 5.28 eV and dE/dP is −165.9 meV per GPa.", "The least direct gap changes by −105 meV when squeezed and by +105 meV when stretched, so its dE/d ln V is 5.25 eV and its dE/dP is −165.1 meV per GPa.", "In this method a strain lowers the structure's energy, so it is mechanically unstable, and these results are for it with its symmetry kept."]}, "run_times": {"this_property": ["r²SCAN+rVV10 relaxation in a fixed cell, 3 runs (9 atoms, 128 k-points): from 21 s (1 step) to 40 s (3 steps) on 4 vCPUs (Intel Xeon), summing to 96 s.", "r²SCAN+rVV10 single point with band energies, 3 runs (9 atoms, 32 k-points, bands at 17 k-points): 16 to 18 s each on 4 vCPUs (Intel Xeon), summing to 50 s.", "Together these used 9.7 vCPU-minutes."]}}